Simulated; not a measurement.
{"formula": "SrRhGe3", "space_group": "I4mm", "property": "relaxed structure and formation energy", "method": {"name": "r²SCAN", "program": "dft", "known_error": "On alloys and other crystals with few anions or none in our tests, it missed measured formation enthalpies by 0.05 eV per atom and volumes by 1.5% on average."}, "notes": ["A learned potential took the relaxation's first steps, and DFT finished it. No distortion of lower symmetry was looked for, except any that an order of spins or orbitals brings, so the crystal may be unstable against one.", "The hull is built from a list of measured and predicted phases of these elements, in the same method. Most of those were relaxed by a learned potential and then loosely by DFT, which in a few left the potential's cell as it was.", "In our tests the cohesive energies of 22 transition metals missed by 0.4 eV per atom on average, and a compound carries its elements' errors in proportion.", "The states at the Fermi level are averaged over about 0.1 eV.", "A label such as Ge1 counts that element's sites, in the structure's order.", "The formation energy is relative to fcc Sr (ferromagnetic in r²SCAN, unlike the real metal; the moments lower it by about 8 meV per atom), fcc Rh and diamond Ge.", "Our list of phases has no other structure of this formula, so none was compared."], "structure": {"cell": {"a": 4.454, "c": 10.133}, "sites": [["Sr", "2a", 0, 0, 0], ["Rh", "2a", 0, 0, 0.3509], ["Ge", "2a", 0, 0, 0.5904], ["Ge", "4b", 0, 0.5, 0.2467]], "relaxed_in": "r²SCAN", "before_relaxation": {"source": "a calculated one from the Open Quantum Materials Database", "space_group": "I4mm", "cell": {"a": 4.474, "c": 10.207}, "sites": [["Sr", "2a", 0, 0, 0], ["Rh", "2a", 0, 0, 0.3523], ["Ge", "2a", 0, 0, 0.591], ["Ge", "4b", 0, 0.5, 0.2472]]}}, "values": {"formation_energy_eV_per_atom": -0.604, "energy_above_hull_meV_per_atom": 0, "cohesive_energy_eV_per_atom": 4.38, "band_gap_eV": 0.0, "states_at_fermi_level_per_eV_per_atom": 0.33, "unenhanced_sommerfeld_coefficient_mJ_per_K2_per_mol_of_atoms": 0.77, "density_g_per_cm3": 6.75, "volume_Å3_per_atom": 20.11, "magnetic_order": "none", "dimensions_of_bonding": 3, "is_polar": true, "nearest_neighbours_Å": {"Rh–Ge": 2.43, "Sr–Ge": 3.28}, "neighbours": {"Sr": "12 Ge (4 at 3.28, 4 at 3.35 and 4 at 3.40 Å) and 5 Rh (4 at 3.49 and 1 at 3.56 Å)", "Rh": "5 Ge (1 at 2.43 and 4 at 2.46 Å) and 5 Sr (4 at 3.49 and 1 at 3.56 Å)", "Ge1": "1 Rh at 2.43 Å, 4 Ge at 2.73 Å and 4 Sr at 3.28 Å", "Ge2": "2 Rh at 2.46 Å (129° apart), 2 Ge at 2.73 Å and 4 Sr (2 at 3.35 and 2 at 3.40 Å) [4 more Ge at 3.15 Å]"}, "lowest_mixture_of_other_formulas": [{"formula": "SrRh2Ge2", "space_group": "I4/mmm", "share_of_atoms": 0.5, "formation_energy_eV_per_atom": -0.85, "structure_is_from": "the Materials Project"}, {"formula": "SrGe2", "space_group": "P-3m1", "share_of_atoms": 0.3, "formation_energy_eV_per_atom": -0.572, "structure_is_from": "the Materials Project"}, {"formula": "Ge", "share_of_atoms": 0.2}], "energy_above_that_mixture_meV_per_atom": -7}, "notes_on_the_results": {"notes": ["The relaxed crystal is itself among the listed phases, one built by analogy with a form of SrIrGe₃.", "No lower state came from starting with parallel or opposed spins."]}, "run_times": {"relaxation_and_ground_state": ["r²SCAN single point, 10 runs: from 4 s (5 atoms, 432 k-points, light settings) to 3.0 min (10 atoms, 216 k-points, spin-polarised, light settings) on 4 vCPUs (AMD EPYC), summing to 5.3 min.", "r²SCAN single point (10 atoms, 256 k-points, spin-polarised, light settings): 29 s on 16 vCPUs (AMD EPYC).", "r²SCAN relaxation (5 atoms, 400 k-points, 4 steps): 42 s on 4 vCPUs (AMD EPYC).", "r²SCAN single point with band energies (5 atoms, 512 k-points, bands at 199 k-points): 40 s on 4 vCPUs (AMD EPYC).", "Together these used 34 vCPU-minutes."]}}